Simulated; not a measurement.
{"material": "amorphous Si₈₁P₁₉ oxide", "family": "silicate glasses and oxynitrides", "design": {"base": "Si", "second": "P", "second_percent": 19, "third": null, "third_percent": 0, "fourth": null, "fourth_percent": 0, "nitrogen": 0}, "nominal_atomic_percent": {"O": 67.69, "P": 6.14, "Si": 26.17}, "method": "The learned potential PET-MAD-S 1.6 cooled 6 melts of about 99 atoms (starting temperature 4400 to 4500 K) at 97 to 99 K/ps, with its pressure corrected to DFT's, to 45% of their starting temperature, and then to 300 K in a few ps. r²SCAN+rVV10 then relaxed each glass's atoms and volume at 0 K. Springs kept the hot anions from pairing. So fast a quench leaves more disorder than a real glass has, and the composition may really crystallise or unmix. VASP then calculated the cells in r²SCAN+rVV10 at one k-point, without spin. A cell counts as relaxed if no force is over 0.15 eV/Å. A learned potential proposes how the ions follow a strain or a field, and directions in which it slides are pinned. That can leave one cell's modulus a fifth too high. The moduli are Voigt's averages, an upper bound. Neighbours are counted within 1.32 times the cation's usual distance to its three nearest anions, and their means are over the cations. The mean bond length averages each kind of bond's median. The formation energy is from the elements' crystals and molecules, whose runs had their own cutoff and k-meshes, with no correction. The electrons' responses are plain r²SCAN's. The spectrum is of independent electrons on a finer mesh, with the empty bands raised by HSE06's shift. Tauc's line is fitted where α is 30,000 to 200,000 per cm, and no gap is given where it ends well below the cells' lowest transitions. The index is at 633 nm, from ε∞ in a finite field, with that spectrum's dispersion.", "check_against_measurements": {"summary": "Against measurements on dense films and bulk glasses of oxides and oxynitrides, this method's mean error, and its root-mean-square error in a change, were: density 1% low and 5% (45 cases); Young's modulus 18% low and 21% (29 cases); index 1% high and 3% (34 cases); dielectric constant κ 3% low and 37% (76 cases); Tauc gap 13% low and 23% (31 cases, and 1 with no value). Over amorphous materials of all sorts, they were 1% high and 2% for 50 bond lengths, and 1% high and 13% for 53 coordination numbers. No formation energy or thermal conductivity was compared.", "properties": {"density": {"bar": "met", "least_change_taken_as_resolved": "12%"}, "Young's modulus": {"bar": "missed, with an error in a change of 21% (23% among films), against a bar of 11% and 64% for predicting no change", "least_change_taken_as_resolved": "26%"}, "refractive index": {"bar": "missed, with an error in a change of 4.1% among films, against a bar of 3.5% and 19% for predicting no change", "least_change_taken_as_resolved": "7%"}, "dielectric constant κ": {"bar": "missed, with an error in a change of 37% (45% among films), against a bar of 15% and 90% for predicting no change", "least_change_taken_as_resolved": "57%"}, "Tauc gap": {"bar": "missed, with an error in a change of 23%, against a bar of 9% and 39% for predicting no change", "least_change_taken_as_resolved": "26%"}, "mean bond length": {"bar": "missed, with an error in a change of 2.7% among films, against a bar of 2% and 22% for predicting no change", "least_change_taken_as_resolved": "4%"}, "mean coordination number": {"bar": "missed, with an error in a change of 13% (15% among films), against a bar of 10% and 69% for predicting no change", "least_change_taken_as_resolved": "17%"}}}, "density_g_per_cm3": {"mean": 2.301, "standard_error": 0.053, "cells": 6}, "youngs_modulus_gpa": {"mean": 62.653, "standard_error": 4.129, "cells": 6}, "refractive_index": {"mean": 1.481, "standard_error": 0.015, "cells": 4}, "static_dielectric_constant": {"mean": 4.049, "standard_error": 0.158, "cells": 4}, "tauc_gap_ev": {"mean": 7.91, "standard_error": 0.03, "cells": 4}, "mean_coordination": {"mean": 4.026, "standard_error": 0.013, "cells": 6}, "mean_bond_length_angstrom": {"mean": 1.61, "standard_error": 0.001, "cells": 6}, "formation_energy_ev_per_atom": {"mean": -2.814, "standard_error": 0.01, "cells": 6}, "reuss_lower_bound_on_youngs_modulus_gpa": 53.784, "neighbours": {"O": {"P": {"number": 0.358, "median_distance_angstrom": 1.558}, "Si": {"number": 1.565, "median_distance_angstrom": 1.622}}, "P": {"O": {"number": 4.0, "median_distance_angstrom": 1.558}}, "Si": {"O": {"number": 4.032, "median_distance_angstrom": 1.622}}}, "spectrum": {"note": "Near and below the gap it includes the defect states that so fast a quench leaves.", "photon_energy_ev": [6.9, 7.4, 7.9, 8.4, 8.9, 9.4, 9.9, 10.4, 10.9], "epsilon_2": [0.008, 0.023, 0.049, 0.087, 0.2, 0.417, 0.772, 1.113, 1.518]}, "notes_on_the_results": {"remarks": ["HSE06's highest filled and lowest empty levels at Γ, which may be a defect's, lie 6.41, 5.73, 6.42, 6.40 eV apart in the cells. It puts the six levels on each side of the gap 1.14 eV further apart, on average, than r²SCAN does.", "Tauc's line is fitted to the cells' mean r²SCAN spectrum of independent electrons, raised by that much, where α is 30,000 to 200,000 cm⁻¹. α first reaches 10,000 cm⁻¹ at 7.85 eV and 100,000 cm⁻¹ at 9.35 eV.", "The cells' own indices are 1.466, 1.448, 1.519, 1.491, and those cells' mean density is 2.316 g/cm³."]}, "run_times": ["melt and quench on the learned potential PET-MAD-S 1.6, 6 runs (99 atoms): 4,396 to 11,660 s each on 4 vCPUs (AMD EPYC, Intel Xeon).", "r²SCAN+rVV10 relaxation in VASP, 6 runs (99 atoms): 253 to 893 s each on 16 vCPUs (AMD EPYC, Intel Xeon).", "r²SCAN response to a field in VASP, 4 runs (99 atoms): 623 to 1,872 s each on 16 vCPUs (AMD EPYC, Intel Xeon).", "r²SCAN response to a field in VASP (again, by damped steps, as the Born charges had missed their sum rule), 4 runs (99 atoms): 1,149 to 2,749 s each on 16 vCPUs (AMD EPYC, Intel Xeon).", "r²SCAN+rVV10 force constants in VASP, 4 runs (99 atoms): 405 to 926 s each on 16 vCPUs (AMD EPYC, Intel Xeon).", "r²SCAN+rVV10 elastic constants in VASP, 6 runs (99 atoms): 726 to 920 s each on 16 vCPUs (AMD EPYC, Intel Xeon).", "HSE06 levels in VASP, 4 runs (99 atoms): 120 to 220 s each on 16 vCPUs (AMD EPYC, Intel Xeon).", "r²SCAN optical spectrum in VASP, 4 runs (99 atoms): 397 to 536 s each on 16 vCPUs (AMD EPYC, Intel Xeon)."]}